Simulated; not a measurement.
{"formula": "C10H12Cl2N4O2Zn", "space_group": "P-1", "property": "spin–orbit splittings at the band edges", "method": {"name": "r²SCAN with spin–orbit coupling", "program": "dft", "known_error": "In our tests on 11 semiconductors with no atom heavier than tellurium, r²SCAN's split-off energies were typically 5% under the measured ones (in Carrier and Wei, arXiv:cond-mat/0403409), while its gaps are usually too narrow, and its spin splittings have had only one test against measurement (Sakano et al., arXiv:1205.3005)."}, "notes": ["The bands, and so the gap, were made self-consistent with spin–orbit coupling, with no atom moved.", "The crystal has an inversion, which with time reversal keeps every level twofold, so no band's spins are split.", "Coordinates of k are in the reciprocal axes of the conventional cell.", "The remaining notes are on the crystal's structure and ground state.", "In a crystal of molecules, the gap in r²SCAN+rVV10 was typically 35 to 45% narrower than by G₀W₀ in our tests."], "structure": {"cell": {"a": 7.158, "b": 9.489, "c": 11.224, "alpha": 107.42, "beta": 107.78, "gamma": 103.19}, "sites": [["Zn", "2i", 0.0706, 0.3642, 0.3691], ["C", "2i", 0.0578, 0.3224, 0.9387], ["C", "2i", 0.0839, 0.2042, 0.9844], ["C", "2i", 0.1755, 0.0121, 0.3888], ["C", "2i", 0.1792, 0.375, 0.8743], ["C", "2i", 0.2313, 0.1372, 0.9649], ["C", "2i", 0.3063, 0.108, 0.3405], ["C", "2i", 0.3248, 0.3051, 0.8519], ["C", "2i", 0.3493, 0.1861, 0.8976], ["C", "2i", 0.4021, 0.4527, 0.294], ["C", "2i", 0.4554, 0.3472, 0.7791], ["O", "2i", 0.4164, 0.3145, 0.292], ["O", "2i", 0.4535, 0.738, 0.2647], ["N", "2i", 0.2748, 0.2383, 0.3395], ["N", "2i", 0.2839, 0.5114, 0.3428], ["N", "2i", 0.4484, 0.0596, 0.3043], ["N", "2i", 0.4756, 0.4883, 0.7651], ["H", "2i", -0.009, 0.1676, 0.0373], ["H", "2i", 0.0604, 0.6283, 0.0479], ["H", "2i", 0.0428, 0.0485, 0.3912], ["H", "2i", 0.1203, 0.8874, 0.3232], ["H", "2i", 0.1547, 0.4664, 0.8387], ["H", "2i", 0.257, 0.0478, 1.0025], ["H", "2i", 0.2708, 1.0281, 0.4919], ["H", "2i", 0.2896, 0.6172, 0.3379], ["H", "2i", 0.3919, 0.5552, 0.7951], ["H", "2i", 0.4654, 0.1351, 0.8835], ["H", "2i", 0.4557, 0.9527, 0.2998], ["H", "2i", 0.4521, 0.8737, 0.722], ["Cl", "2i", 0.0003, 0.33, 0.5392], ["Cl", "2i", 0.2333, 0.7479, 0.8212]], "relaxed_in": "r²SCAN+rVV10", "starting_structure": "a measured one from the Crystallography Open Database"}, "values": {"r²SCAN_gap_without_the_coupling_eV": 3.24, "r²SCAN_gap_with_the_coupling_eV": 3.24, "valence_top_at": "near k = (0.42, 0.08, 0.08)", "conduction_bottom_at": "near k = (−0.12, 0.42, 0.08)", "valence_spin_splitting_meV": 0, "valence_spin_splitting_coefficient_α_eV_Å": 0, "conduction_spin_splitting_meV": 0, "conduction_spin_splitting_coefficient_α_eV_Å": 0}, "ground_state": {"method": "r²SCAN+rVV10", "program": "dft", "energy_above_hull_meV_per_atom": 219, "magnetic_order": "none"}, "notes_on_the_results": {"notes": ["Without the coupling, neither edge is a threefold level that lies clear of the other bands, so no split-off energy is given."]}, "run_times": {"this_property": ["r²SCAN single point, 2 runs (62 atoms): 17 s (18 k-points) and 31 s (60 k-points) on 16 vCPUs (Intel Xeon).", "r²SCAN single point with band energies, 2 runs (62 atoms, 18 k-points): 38 s (bands at 82 k-points) and 68 s (bands at 78 k-points) on 16 vCPUs (Intel Xeon).", "r²SCAN+SOC single point with band energies (62 atoms, 18 k-points, with a search for the band edges over many further k-points): 43 s on 16 vCPUs (Intel Xeon).", "Together these used 53 vCPU-minutes."]}}